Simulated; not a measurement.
{"property": "capture of carriers at a defect's level", "host": "hafnon, HfSiO₄", "formula": "HfSiO4", "space_group": "I4_1/amd", "defect": "Si on a site of Hf", "symbol": "Si_Hf", "level": "(0/-1)", "series": ["Capture at the levels of Si_Hf in hafnon, HfSiO₄", "Capture at the (0/-1) level of Si_Hf in hafnon, HfSiO₄, alone and with a neighbouring defect", "Capture at the (0/-1) level of defects on a site of Hf in hafnon, HfSiO₄", "Capture at the (0/-1) level of Si on a cation's site, in several hosts"], "method": "Every value is calculated by DFT, and not measured, in our plane-wave PAW DFT code. Each is under its method's name: the screened hybrid HSE06; DD-r²SCAN, which is r²SCAN with a share of 1/ε∞ = 0.269 of unscreened exact exchange; the middle-range hybrid HISS; or plain r²SCAN, whose gap is too narrow. The cell has 180 sites, on r²SCAN's lattice, with one mean-value k-point and smooth cutoffs centred on 510 eV (HSE06 and HISS) and 540 eV (DD-r²SCAN and r²SCAN). Each charge's start came from a search of many sites, shapes and spins in r²SCAN and HSE06, on an earlier build. HSE06 relaxed those starts. To find two states that a downhill path joins, one charge's structure is then given the other charge and relaxed. Each method relaxed both states at those spins, and followed each along the line through the minima, with closed shells kept unpolarised. Lower electronic states were searched for at both minima's structures, and not at the other points. The points take a looser SCF tolerance than the default, which moved a test's energy by under 0.2 meV. Where the carrier leaves its orbital on the defect, the difference of the two curves is extended as a straight line. Levels have Kumagai and Oba's correction (Phys. Rev. B 89, 195205), and count from that method's own band edges. The ions beyond the cell are added, as a second vibration that a point charge displaces, to the relaxation energies, Huang–Rhys factors, light, barriers and cross-sections. Cross-sections follow Alkauskas, Yan and Van de Walle (Phys. Rev. B 90, 075202), on each method's anharmonic curves. All take HSE06's electron–phonon coupling with the bands within 26 meV of the edge, uncorrected for the cell's charge, and a point charge's Sommerfeld factor at HSE06's harmonic mean mass. That analysis is by our own code. There is no spin–orbit coupling, dispersion term, vibrational entropy or narrowing of the gap by vibrations.", "lab_check": {"result": "This kind missed most of the marks that were set before it was compared with measurements. Only its levels passed. The figures are HSE06's, mostly for Si, Ge and GaN, and no gate oxide or silicon nitride was checked.", "levels": "Passed in HSE06 and DD-r²SCAN, and missed in the other two. 55 of 57 were found, and missed by 0.13 eV on average (10% of the gap), and by up to 0.67. DD-r²SCAN's missed by 0.13, HISS's by 0.18 and r²SCAN's by 0.28. Differences within a host missed by 0.14 eV, which is 90% of their mean size, though those over 0.2 eV had the right sign in 93% of pairs. The only three in oxides (Ga₂O₃ and ZnO) were all about 0.4 eV too shallow (34 to 71% of their depth). HSE06's gaps of GaN and AlN are 8% too narrow, and the other hybrids' 5 to 16% too wide. Oxides' gaps may be further off.", "relaxation_energies": "Missed. 20 were too large by 0.17 eV on average (53% of the measured mean), as an offset and not a factor, and the other hybrids' were larger still. In GaN about 0.07 eV of that comes from how the measured ones are defined. Changes within a host were good to 28%, and those over 0.1 eV had the right sign in 96% of pairs. Ten phonon energies were 37% too low, largely as they leave out the ions beyond the cell.", "light": "Missed. All 16 energies were too low, by 0.45 eV on average (17%; DD-r²SCAN's missed by 12% and HISS's by 11%) and by up to 1.3 in ZnO, though changes over 0.2 eV within a host all had the right sign. Ten widths in GaN were within 11% on average, but their order was unreliable.", "cross_sections": "Missed badly. 30 of 44 got a value. The 16 that release under three times their relaxation energy were off by a median factor of 10, and by up to 10⁵. The other 14 were off by a median factor of about 6,000, and by up to 10¹⁰ or more, nearly all too low, as were all 7 at attractive centres.", "barriers": "Missed. The cross-sections' own had a value for only 11, which missed by 0.02 eV on average, or as much as their size. Of the 16 classical barriers on the curves, 8 were under 0.1 eV, and the rest were 0.12 to 2.3 eV. So a high barrier or a small cross-section here doesn't show that the real capture is slow."}, "known_error": "A random sample, of 69 levels of 25 defects, was repeated in HSE06 in a cell about twice as large, at one k-point. In gaps over 2 eV the levels moved by 0.3% of the gap on average, the relaxation energies by 1.5% of their mean and the barriers by 5% of theirs. In narrower gaps those were 1.3%, 7% and 27%, the last mostly in a few cases. Cross-sections typically moved under twofold, but at worst by over 10⁵ (in Ge). By the later, fuller set of those repeats, about one in nine distances between the minima, and one in seven Huang–Rhys factors, moved by 10% or more. Searching 26 crossings in all coordinates changed their barriers by about 20% of their mean, and lowered 5 by over 0.1 eV. In a small cell, VASP's HSE06 repeated 172 sums of the two relaxation energies to 0.3% of their mean in the wider gaps, and to 0.5% in the narrower. In one more it ended in another electronic state, and was 55% higher. A barrier that rests on an extended curve is rough. Searching 61 defects again, with three times the random moves, found a lower state at 7 of their 183 stable charges (4%).", "definitions": "Q is the mass-weighted distance along the straight line from the higher charge's minimum (x = 0) to the lower's (x = 1). A charge's relaxation energy is its energy at the other's structure above its own minimum. Its phonon energy is from the cell's curvature along Q about that minimum, and its Huang–Rhys factor counts the phonons in its relaxation. A barrier on the curves is the least classical energy at which the two states meet, with the carrier at its band's edge. Tunnelling or a crossing off the line can make a real activation energy far lower, and a repulsive centre's field adds to it. Marcus's is (released − λ)²/4λ, for the mean relaxation energy λ, where the two are within twofold. A capture is inverted if it releases more than the final charge's relaxation energy. Light's energies are vertical ones, between the level and that band's edge. They're given where they lie in the gap and both charges keep the carrier on the defect, and don't show that it glows. A width is at half height, for a Gaussian. It takes one vibration along the line for all those in the cell, and so is narrower than they would give wherever soft and stiff ones both take part. A cross-section is for direct capture by many phonons alone, into one final structure, and is the coefficient over √(3kT/m), with the density-of-states mass. It leaves out capture through excited or hydrogen-like states, other vibrations, Auger capture and light, so a real one can be far larger. The carrier is taken to be in its band, though many oxides trap holes by themselves. A host's atom between the sites, with an empty site beside it, has sometimes just swung aside by about 1 Å, with its bonds whole. A small v is a vacancy.", "notes_with_values_in_HSE06_unless_they_name_another_method": ["Some of these results are doubtful; see the notes after them."], "band_gap_eV": {"HSE06": 7.24, "DD-r²SCAN": 8.59, "HISS": 8.21, "r²SCAN": 5.99}, "level_above_valence_band_eV": {"HSE06": 5.2, "DD-r²SCAN": 5.83, "HISS": 5.85, "r²SCAN": 4.32}, "distance_between_the_minima_u½Å": {"HSE06": 5.05, "DD-r²SCAN": 5.56, "HISS": 5.52, "r²SCAN": 5.98}, "longest_move_of_an_atom_Å": {"HSE06": 0.44, "DD-r²SCAN": 0.5, "HISS": 0.49, "r²SCAN": 0.55}, "part_of_each_relaxation_energy_from_ions_beyond_the_cell_eV": 0.31, "states": [{"charge": 0, "net_spin_μB": 0, "structure_in_HSE06": "One Si lies 0.63 Å from an 8-fold site of Hf, with 5 O at 1.75 to 1.88 Å and 1 Si at 2.55 Å.", "relaxation_energy_eV": {"HSE06": 2.26, "DD-r²SCAN": 2.45, "HISS": 2.52, "r²SCAN": 2.11}, "phonon_energy_meV": {"HSE06": 42, "DD-r²SCAN": 44, "HISS": 44, "r²SCAN": 35}, "Huang_Rhys_factor": {"HSE06": 50.0, "DD-r²SCAN": 52.0, "HISS": 53.0, "r²SCAN": 55.0}}, {"charge": -1, "net_spin_μB": 1, "structure_in_HSE06": "One Si lies 0.58 Å from an 8-fold site of Hf, with 3 O at 1.74 to 1.77 Å.", "relaxation_is_a_rough_one_from_an_extended_curve_in": "r²SCAN", "relaxation_energy_eV": {"HSE06": 1.9, "DD-r²SCAN": 2.18, "HISS": 2.21, "r²SCAN": 2.13}, "phonon_energy_meV": {"HSE06": 22, "DD-r²SCAN": 23, "HISS": 23, "r²SCAN": 23}, "Huang_Rhys_factor": {"HSE06": 74.0, "DD-r²SCAN": 85.0, "HISS": 86.0, "r²SCAN": 83.0}}], "electron_capture": {"reaction": "Si_Hf(0) + e⁻ → Si_Hf(-1)", "centre": "neutral", "energy_released_eV": {"HSE06": 2.04, "DD-r²SCAN": 2.75, "HISS": 2.36, "r²SCAN": 1.67}, "barrier_rests_on_an_extended_curve_in": "HSE06, DD-r²SCAN, HISS and r²SCAN", "barrier_on_the_curves_eV": {"HSE06": 0.0, "DD-r²SCAN": 0.08, "HISS": 0.0, "r²SCAN": 0.04}, "Marcus's_barrier_eV": {"HSE06": 0.0, "DD-r²SCAN": 0.02, "HISS": 0.0, "r²SCAN": 0.02}, "emitted_light_eV": {"HSE06": 0.13, "DD-r²SCAN": 0.57, "HISS": 0.14}, "absorbed_light_that_frees_the_carrier_eV": {"HSE06": 4.3, "DD-r²SCAN": 5.2, "HISS": 4.87, "r²SCAN": 3.78}, "direct_multiphonon_cross_section_at_300_K_cm²": {"HSE06": 4.2e-15, "DD-r²SCAN": 7.5e-16, "HISS": 4.7e-15}, "its_range_among_the_hybrids_in_decades": 0.8, "in_HSE06": {"coupling_eV_per_u½Å": 0.0057, "coupling_taken_at": "Si_Hf(-1)", "Sommerfeld_factor_at_300_K": 1.0, "coefficient_at_300_K_cm³_per_s": 2e-08, "cross_section_cm²": {"150 K": 6.2e-15, "450 K": 3.2e-15}, "its_activation_energy_near_300_K_eV": -0.02}}, "hole_capture": {"reaction": "Si_Hf(-1) + h⁺ → Si_Hf(0)", "centre": "attractive", "energy_released_eV": {"HSE06": 5.2, "DD-r²SCAN": 5.83, "HISS": 5.85, "r²SCAN": 4.32}, "barrier_on_the_curves_eV": {"HSE06": "not found, as the level stops moving", "DD-r²SCAN": "not found, as the level stops moving", "HISS": "not found, as the level stops moving", "r²SCAN": "not found, as the level stops moving"}, "Marcus's_barrier_eV": {"HSE06": 1.17, "DD-r²SCAN": 1.34, "HISS": 1.28, "r²SCAN": 0.57}, "emitted_light_eV": {"HSE06": 2.94, "DD-r²SCAN": 3.39, "HISS": 3.33, "r²SCAN": 2.21}, "its_width_at_0_K_eV": {"HSE06": 0.53, "DD-r²SCAN": 0.5, "HISS": 0.51, "r²SCAN": 0.49}, "absorbed_light_that_frees_the_carrier_eV": {"HSE06": 7.11, "DD-r²SCAN": 8.01, "HISS": 8.06}, "no_cross_section": "The curves give none."}, "agreement_between_methods": {"the_level_lies": {"in the gap's upper half": "HSE06, DD-r²SCAN, HISS and r²SCAN"}, "the_electron's_capture_is": {"inverted": "HSE06, DD-r²SCAN and HISS", "not inverted": "r²SCAN"}, "the_hole's_capture_is": {"inverted": "HSE06, DD-r²SCAN, HISS and r²SCAN"}, "range_of_λ_among_the_hybrids_as_percent_of_its_mean": 13}, "atoms_in_HSE06": {"orbital_that_takes_the_carrier": "By Löwdin's projections at x = 0.5 and one k-point, which can make like atoms differ, it has 60% on Si1 (mostly s) and 8% on O3 (mostly p), and 1% on the half of the atoms that is furthest from the defect.", "bonds_and_near_distances_that_change_most_Å_from_0_to_-1": ["O3–Si1 1.768 → 2.409", "O5–Si1 1.884 → 2.503", "Hf2–O3 2.509 → 2.151", "Si2–Si1 2.551 → 2.800", "O7–Hf3 2.253 → 2.075", "Hf1–O5 2.203 → 2.040"], "columns": "atom | place at x = 0, in Å from the defect's middle | move to x = 1, in Å | moments at x = 0 and 1, in μB | Bader charges likewise", "nearest_atoms": ["Si1 | 0.00 0.00 0.00 | 0.17 -0.27 0.30 | 0.00 0.57 | 3.28 2.50", "O1 | 0.98 0.00 -1.45 | -0.08 -0.07 0.15 | 0.00 0.03 | -1.63 -1.64", "O2 | -0.19 -1.75 0.09 | 0.09 -0.23 0.04 | 0.00 0.06 | -1.64 -1.65", "O3 | -0.18 1.76 0.09 | 0.01 0.35 0.09 | 0.00 0.07 | -1.64 -1.54", "O4 | 1.57 0.00 0.89 | 0.22 -0.10 0.03 | 0.00 0.05 | -1.62 -1.64", "O5 | -1.34 0.00 -1.32 | -0.23 -0.05 -0.16 | 0.00 0.03 | -1.61 -1.55", "O6 | -2.28 0.00 0.93 | -0.17 -0.03 0.01 | 0.00 0.05 | -1.53 -1.53", "Si2 | -0.26 0.00 -2.54 | -0.06 -0.01 0.10 | 0.00 0.01 | 3.31 3.31", "Hf1 | -3.50 -0.01 -0.87 | -0.01 0.01 0.01 | 0.00 0.01 | 2.85 2.84", "Hf2 | -0.26 3.21 2.13 | 0.00 -0.01 -0.10 | 0.00 0.01 | 2.85 2.84", "O7 | -0.26 4.29 0.18 | -0.01 0.25 -0.07 | 0.00 0.01 | -1.55 -1.54", "Hf3 | -0.26 6.51 0.57 | 0.01 0.05 0.01 | 0.00 0.00 | 2.86 2.85"]}, "curves_in_HSE06": {"columns": "x | Q in u½Å | the cell's energy in eV above its own minimum, of Si_Hf(0) | of Si_Hf(-1). Brackets mark a point that the curve leaves out, as one charge's electrons are changing their state there or before it, and a dash one that wasn't obtained.", "points": ["-0.53 | -2.68 | 2.659 | –", "-0.42 | -2.12 | 1.448 | –", "-0.30 | -1.51 | 0.630 | –", "-0.20 | -1.03 | 0.265 | (2.313)", "0.00 | 0.00 | 0.000 | 1.598", "0.25 | 1.26 | 0.241 | 0.855", "0.50 | 2.52 | 0.752 | 0.370", "0.75 | 3.79 | 1.348 | 0.092", "1.00 | 5.05 | 1.957 | 0.000", "1.31 | 6.61 | 2.732 | 0.154", "1.60 | 8.08 | 3.575 | 0.638", "1.86 | 9.40 | 4.535 | 1.444", "2.11 | 10.64 | 5.764 | 2.646"]}, "host_crystal": {"primitive_cell_Å": ["3.2906 3.2906 2.9854", "-3.2906 -3.2906 2.9854", "3.2906 -3.2906 -2.9854"], "supercell_matrix": [[3, 1, 1], [-1, 0, 2], [-2, -3, -2]], "nearest_image_Å": 13.7, "means_over_directions_in_r²SCAN": {"optical_permittivity": 3.72, "static_permittivity": 11.6, "mean_longitudinal_optical_phonon_meV": 95}, "masses_of_one_band_and_valley_in_HSE06": {"electron": {"density_of_states": 6.1, "harmonic_mean": 2.6}, "hole": {"density_of_states": 3.6, "harmonic_mean": 2.3}}}, "notes_on_the_results": {"notes_with_values_in_HSE06_unless_they_name_another_method": ["In HSE06, DD-r²SCAN, HISS and r²SCAN the level stops moving along the line before it reaches the valence band. An excited state, which an extended curve may follow, or other motions could still take it there, so this doesn't show that holes are captured slowly.", "In r²SCAN an atom ended over 0.25 Å from its start, so the values are for another structure than HSE06's."]}, "run_times": ["HSE06 relaxation and search for lower electronic states in our DFT code, 3 runs (180 atoms): 28 to 36 s each on one H100.", "HSE06 in our DFT code: both charges' relaxations, the points of both curves, and the searches for lower electronic states (180 atoms): 208 s on one H100.", "HSE06 relaxation of the perfect supercell, and band edges in the primitive cell, in our DFT code (180 atoms): 23 s on one H200.", "HSE06 electron–phonon couplings with the band edges in our DFT code (180 atoms): 255 s on one H100.", "DD-r²SCAN in our DFT code: both charges' relaxations, the points of both curves, and the searches for lower electronic states (180 atoms): 326 s on one H100.", "DD-r²SCAN relaxation of the perfect supercell, and band edges in the primitive cell, in our DFT code (180 atoms): 21 s on one H200.", "HISS in our DFT code: both charges' relaxations, the points of both curves, and the searches for lower electronic states (180 atoms): 301 s on one H100.", "HISS relaxation of the perfect supercell, and band edges in the primitive cell, in our DFT code (180 atoms): 57 s on one H200.", "r²SCAN in our DFT code: both charges' relaxations, the points of both curves, and the searches for lower electronic states (180 atoms): 1,498 s on 32 vCPUs (AMD EPYC 9755).", "r²SCAN relaxation of the perfect supercell, and band edges in the primitive cell, in our DFT code (180 atoms): 29 s on 32 vCPUs (AMD EPYC)."]}